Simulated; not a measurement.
{"molecule": "MoCl(NCMe)2", "what": "How bis(acetonitrile)chloromolybdenum ionises, takes up an electron and breaks into ions, in the gas", "formula": "C4H6ClMoN2", "ligands": {"NCMe": "acetonitrile"}, "about": "Each species is calculated as one molecule in vacuum, in its lowest form found. Molecules are chosen to fill series, and some have never been made.", "note": "MoCl(NCMe)2 has 2 further Mo–C contacts at a bonding distance (1.99 Å).", "series": ["The ions of MoClL2 (L neutral), in the gas", "The ions of MoClₙ(NCMe)2, in the gas", "The ions of MoCl(NCMe)ₙ, in the gas", "Ions by the loss of Cl from MoClL2 (L neutral), in the gas", "Ions by the loss of Cl from MoClₙ(NCMe)2, in the gas", "Ions by the loss of Cl from MoCl(NCMe)ₙ, in the gas", "Ions by the loss of L from MoClL2 (L neutral), in the gas", "Ions by the loss of NCMe from MoClₙ(NCMe)2, in the gas"], "method": {"program": "PySCF 2.15.1, with density fitting. Our own code converges most of its orbitals, by direct minimisation, moves the atoms, and does some of its sums in a faster order.", "structures": "Relaxed in ωB97X-D3(BJ) and def2-TZVP (def2-SVP on C and H past 12 atoms), with core potentials beyond Kr, and with diffuse s and p functions for an anion. Differences of its forces gave the harmonic vibrations. Hirshfeld's charges and spins rest on spherical, spin-restricted Hartree–Fock atoms in their ground configurations, with fractional fillings.", "search": "A neutral's shapes, conformers and spins were searched with the learned potential OrbMol-v2, and then with DFT. Each ion was relaxed in its likely spins, first in def2-SVP, from the neutral's structure, from forms that the potential proposed and, with up to 8 atoms, from stretched and bent ones. It's the lowest form that any start reached, even if its bonds changed. Other isomers weren't searched for, and may lie lower. Anions were also given a start with an acetonitrile bound side-on. For MoCl(NCMe)2 and Mo(NCMe)2 the neutral was also given a start with its acetonitrile side-on, and the ions started from an earlier search's forms too. DFT then also relaxed MoCl(NCMe)2⁻, Mo(NCMe)2⁻ and MoCl(NCMe)⁻ from the potential's forms with an acetonitrile split into CH3 and CN on the metal. No neutral had such a start, so an affinity to one of those forms includes the energy of its change of bonds. Whatever its spin, such a further form is given only if, with the shared terms, it's over 0.05 eV below the first in ωB97M-V, and below it in another functional too.", "energies": "Differences of single points on those structures, with all electrons and scalar relativity (X2C), in x2c-TZVPPall with diffuse s, p and d functions (on H, x2c-TZVPall with a diffuse s). Each electronic state is the lowest found in ωB97X-D3(BJ), and the other methods start from it. Open shells are unrestricted, and so is a singlet where that was found to lower it. The main method is ωB97M-V, whose VV10 term is added after convergence, and B2GP-PLYP is a double hybrid. Each species has the spin that is lowest in ωB97M-V, unless all three other functionals put another lower. PBE0, and r²SCAN more so, tend to spread a hole or an extra electron too widely, which makes such ions too stable. An anion counts only if it holds its electron, in ωB97M-V and at its own structure, since the energy of one that doesn't depends on the basis.", "CCSD(T)": "On BHandHLYP's determinant of the same state, in x2c-QZVPPall with diffuse s to f functions (on H, x2c-TZVPPall with diffuse s and p). The empty orbitals are cut to the natural ones with fillings over about 10⁻⁴, and MP2 adds the rest. The valence is correlated, with the outer core of groups 1 to 12 and the filled d shell of groups 13 and 14. It isn't extrapolated to a complete basis.", "shared_terms": "Every method's value includes the same spin–orbit shift, from two-component X2C with Boettger's screening, in a split-valence basis, with 30% exact and 70% non-collinear Slater exchange, whose spin part is scaled where a transition metal's spin would otherwise change. In tests that scaling itself lowered a state by up to 0.14 eV (2% of an ionisation energy), and which states had it isn't recorded. The shift can also miss much of a degenerate level's lowering, which matters most in small radicals of heavy metals. Adiabatic values and thresholds are for 0 K, with the same unscaled zero-point energies. Vertical ones have none. An affinity is positive where the anion lies below the neutral.", "neutrals_whose_search_was_refined_in_PBE0-D3(BJ)_in_dft": ["MeCN"]}, "checks_against_measurements": ["On 24 measured vertical ionisation energies of transition metals' compounds (d⁰ and d¹⁰ halides and oxides, metallocenes and two carbonyls), ωB97M-V is off by a mean of 0.22 eV (2.3%), which passes the limit of 5% that was set beforehand, as do its trends. It had no case like this one, so this counts as unchecked.", "On 23 measured adiabatic ionisation energies of transition metals' compounds (small oxides, carbonyls, Cp compounds and three monofluorides), ωB97M-V is off by a mean of 0.22 eV (2.9%), which passes the limit of 5% that was set beforehand, as do its trends. It had no case like this one, so this counts as unchecked.", "On 36 measured adiabatic electron affinities of transition metals' compounds (mostly oxides and carbonyls, with only two halides), ωB97M-V is off by a mean of 0.20 eV (9.8%), which passes the limit of 12% that was set beforehand, as do its trends. It had no case like this one, so this counts as unchecked.", "On 14 measured vertical detachment energies (two thirds of them of metal halides' closed-shell anions), ωB97M-V is off by a mean of 0.13 eV (2.7%), but that is too few to judge. It gave no value for 1 more. Its mean signed error is -2.0%, and its largest is 0.22 eV. Its differences between related molecules are 17% off, and 5 of the 5 that are clearly not zero have the right sign. The other methods' mean errors are PBE0-D3(BJ) 11.1% on 14, r²SCAN-D4 15.0% on 14, B2GP-PLYP-D3(BJ) 5.4% on 14, CCSD(T) 1.2% on 14.", "On 16 measured thresholds of dissociative ionisation (of halomethanes, three hydrides and three carbonyls), ωB97M-V is off by a mean of 0.25 eV (2.1%), which passes the limit of 3% that was set beforehand, as do its trends. It had no case like this one, so this counts as unchecked.", "Vertical affinities and the other thresholds have no check of their own."], "check_of_the_search": "120 of these molecules, of up to 25 atoms, were drawn at random and calculated again from other starts, with twice the search. Of 63 main-group ones, 59 kept their ionisation energies and adiabatic affinity within 0.05 eV (about 0.5% of an ionisation energy), and in 1 a value changed by over 0.2 eV or only one search found the ion. Of 57 with a transition metal, 54 kept their ionisation energies and adiabatic affinity within 0.05 eV (about 0.5% of an ionisation energy), and in none a value changed by over 0.2 eV or only one search found the ion.", "check_in_a_second_code": "Psi4 1.11 repeated ωB97M-V's single points for 56 small molecules drawn at random, from its own first guess and with no search for the electronic state. Of 99 adiabatic ionisation energies and affinities, 88 agree within 0.02 eV (about 0.2% of an ionisation energy, or 1% of an affinity), and 9 differ by over 0.1 eV. In 8 of those Psi4's total energies are the higher, as they would be if it stopped in a higher state. The median difference is 0.3 meV. ", "doubts": ["Some of these results are doubtful; see the notes after them."], "ionisation": {"vertical_ionisation_energy": {"eV": {"ωB97M-V": 7.7, "PBE0-D3(BJ)": 7.71, "r²SCAN-D4": 7.6, "B2GP-PLYP-D3(BJ)": 7.64, "CCSD(T)": 7.71}, "agreement": "They agree on its sign, and span 0.11 eV (1% of ωB97M-V's).", "of_which_eV": {"spin–orbit": 0.0}}, "adiabatic_ionisation_energy": {"the_ion_is": "rearranged", "eV": {"ωB97M-V": 6.41, "PBE0-D3(BJ)": 6.7, "r²SCAN-D4": 6.91, "B2GP-PLYP-D3(BJ)": 6.84, "CCSD(T)": 6.75}, "agreement": "They agree on its sign, and span 0.50 eV (8% of ωB97M-V's).", "of_which_eV": {"zero-point": -0.02, "spin–orbit": 0.0}}, "the_ion's_relaxation_from_the_neutral's_structure_in_ωB97M-V_eV": -1.27, "the_orbital_that_is_emptied_in_ωB97M-V": {"percent_on": {"Mo 4d": 79, "Cl 3p": 8, "N 2p": 6}, "rms_radius_Å": 1.4, "without_that_electron_it_is_a": "singlet"}, "notes": ["MoCl(NCMe)2⁺ has 2 stretched or broken Mo–C bonds (3.23, 3.30 Å).", "A spectrum is unlikely to show the adiabatic value, since that form is so unlike the neutral, and a barrier may lie between them.", "In the search's def2-SVP, the lowest form with the neutral's bonds is a singlet 0.8 eV higher, which may not be a minimum."]}, "attachment": {"vertical_electron_affinity": {"eV": {"ωB97M-V": 1.01, "PBE0-D3(BJ)": 0.93, "r²SCAN-D4": 0.9, "B2GP-PLYP-D3(BJ)": 1.01, "CCSD(T)": 1.14}, "agreement": "They agree on its sign, and span 0.24 eV (24% of ωB97M-V's).", "of_which_eV": {"spin–orbit": 0.0}}, "adiabatic_electron_affinity": {"the_ion_is": "rearranged", "eV": {"ωB97M-V": 2.05, "PBE0-D3(BJ)": 1.7, "r²SCAN-D4": 1.74, "B2GP-PLYP-D3(BJ)": 1.91, "CCSD(T)": 2.08}, "agreement": "They agree on its sign, and span 0.38 eV (19% of ωB97M-V's).", "of_which_eV": {"zero-point": 0.12, "spin–orbit": 0.0}}, "anion's_vertical_detachment_energy": {"the_ion_is": "rearranged", "eV": {"ωB97M-V": 2.66, "PBE0-D3(BJ)": 2.52, "r²SCAN-D4": 2.42, "B2GP-PLYP-D3(BJ)": 2.61, "CCSD(T)": 2.71}, "agreement": "They agree on its sign, and span 0.29 eV (11% of ωB97M-V's).", "of_which_eV": {"spin–orbit": 0.0}}, "the_ion's_relaxation_from_the_neutral's_structure_in_ωB97M-V_eV": -0.92, "the_extra_electron's_orbital_in_the_relaxed_anion_in_ωB97M-V": {"percent_on": {"Mo 4d": 77, "N 2p": 9, "C 2p": 6, "Cl 3p": 4}, "rms_radius_Å": 1.6, "without_that_electron_it_is_a": "doublet"}, "notes": ["MoCl(NCMe)2⁻ has 1 stretched or broken Mo–N bond (3.25 Å), 1 stretched or broken C–C bond (2.95 Å) and 1 new Mo–C contact at a bonding distance (2.12 Å).", "A spectrum is unlikely to show the adiabatic value, since that form is so unlike the neutral, and a barrier may lie between them.", "In ωB97M-V a singlet form of MoCl(NCMe)2⁻ with no acetonitrile split lies 0.61 eV higher at 0 K, and gives an affinity of 1.44 eV."]}, "breaking": {"a_threshold_is": "The least energy that an electron has to bring, for two parts at rest in their lowest forms. An ion can appear later than that, since no barrier or rate of breaking is calculated, and attachment happens only at the molecule's resonances, which aren't calculated either. A negative threshold means that the step gives out energy. To break a bond into neutrals or an ion pair, an electron usually has to excite the molecule first, which can take several eV more than the energy given. Only the breaks that are listed were calculated, and another, such as one within a ligand or the loss of H2 or HX, may need less.", "breaks": [{"parts": [{"species": "Mo(NCMe)2", "name": "bis(acetonitrile)molybdenum", "spins": {"Mo(NCMe)2": "triplet", "Mo(NCMe)2⁺": "sextet", "Mo(NCMe)2⁻": "quartet"}, "in_ωB97M-V_eV": {"adiabatic ionisation energy, to Mo(NCMe)2⁺ (rearranged)": 5.11, "adiabatic electron affinity, to Mo(NCMe)2⁻ (rearranged)": 2.09}, "notes": ["Mo(NCMe)2 has 2 further Mo–C contacts at a bonding distance (2.01 Å).", "Mo(NCMe)2⁺ has 2 stretched or broken Mo–C bonds (3.30 Å).", "In the search's def2-SVP, the lowest form with the neutral's bonds is a doublet 1.6 eV higher, which may not be a minimum.", "Mo(NCMe)2⁻ has 1 stretched or broken Mo–N bond (3.36 Å), 1 stretched or broken C–C bond (3.06 Å) and 1 new Mo–C contact at a bonding distance (2.17 Å).", "In ωB97M-V a quartet form of Mo(NCMe)2⁻ with no acetonitrile split lies 0.86 eV higher at 0 K, and gives an affinity of 1.23 eV."]}, {"species": "Cl", "name": "chlorine atom", "spins": {"Cl": "doublet", "Cl⁺": "triplet", "Cl⁻": "singlet"}, "in_ωB97M-V_eV": {"adiabatic ionisation energy": 12.99, "adiabatic electron affinity": 3.59}}], "thresholds": [{"bond dissociation energy at 0 K": "MoCl(NCMe)2 → Mo(NCMe)2 + Cl", "eV": {"ωB97M-V": 4.62, "PBE0-D3(BJ)": 4.64, "r²SCAN-D4": 4.74, "B2GP-PLYP-D3(BJ)": 4.79, "CCSD(T)": 4.66}, "agreement": "They agree on its sign, and span 0.17 eV (4% of ωB97M-V's).", "of_which_eV": {"zero-point": -0.05, "spin–orbit": -0.04}}, {"dissociative ionisation": "e⁻ + MoCl(NCMe)2 → Mo(NCMe)2⁺ (rearranged) + Cl + 2 e⁻", "eV": {"ωB97M-V": 9.73, "PBE0-D3(BJ)": 9.95, "r²SCAN-D4": 10.22, "B2GP-PLYP-D3(BJ)": 10.1, "CCSD(T)": 9.98}, "agreement": "They agree on its sign, and span 0.49 eV (5% of ωB97M-V's).", "of_which_eV": {"zero-point": -0.05, "spin–orbit": -0.04}, "dissociation_energy_of_MoCl(NCMe)2⁺_into_these_in_ωB97M-V_eV": 3.32}, {"dissociative ionisation": "e⁻ + MoCl(NCMe)2 → Mo(NCMe)2 + Cl⁺ + 2 e⁻", "eV": {"ωB97M-V": 17.6, "PBE0-D3(BJ)": 17.61, "r²SCAN-D4": 17.76, "B2GP-PLYP-D3(BJ)": 17.68, "CCSD(T)": 17.56}, "agreement": "They agree on its sign, and span 0.20 eV (1% of ωB97M-V's).", "of_which_eV": {"zero-point": -0.05, "spin–orbit": -0.02}, "dissociation_energy_of_MoCl(NCMe)2⁺_into_these_in_ωB97M-V_eV": 11.19}, {"dissociative attachment": "e⁻ + MoCl(NCMe)2 → Mo(NCMe)2⁻ (rearranged) + Cl", "eV": {"ωB97M-V": 2.53, "PBE0-D3(BJ)": 2.85, "r²SCAN-D4": 2.93, "B2GP-PLYP-D3(BJ)": 2.89, "CCSD(T)": 2.61}, "agreement": "They agree on its sign, and span 0.40 eV (16% of ωB97M-V's).", "of_which_eV": {"zero-point": -0.22, "spin–orbit": -0.04}, "dissociation_energy_of_MoCl(NCMe)2⁻_into_these_in_ωB97M-V_eV": 4.57}, {"dissociative attachment": "e⁻ + MoCl(NCMe)2 → Mo(NCMe)2 + Cl⁻", "eV": {"ωB97M-V": 1.03, "PBE0-D3(BJ)": 1.12, "r²SCAN-D4": 1.17, "B2GP-PLYP-D3(BJ)": 1.28, "CCSD(T)": 1.14}, "agreement": "They agree on its sign, and span 0.25 eV (24% of ωB97M-V's).", "of_which_eV": {"zero-point": -0.05, "spin–orbit": 0.0}, "dissociation_energy_of_MoCl(NCMe)2⁻_into_these_in_ωB97M-V_eV": 3.08}, {"ion pair": "e⁻ + MoCl(NCMe)2 → Mo(NCMe)2⁺ (rearranged) + Cl⁻ + e⁻", "eV": {"ωB97M-V": 6.15, "PBE0-D3(BJ)": 6.43, "r²SCAN-D4": 6.65, "B2GP-PLYP-D3(BJ)": 6.6, "CCSD(T)": 6.45}, "agreement": "They agree on its sign, and span 0.50 eV (8% of ωB97M-V's).", "of_which_eV": {"zero-point": -0.05, "spin–orbit": 0.0}}]}, {"parts": [{"species": "MoCl(NCMe)", "name": "(acetonitrile)chloromolybdenum", "spins": {"MoCl(NCMe)": "sextet", "MoCl(NCMe)⁺": "quintet", "MoCl(NCMe)⁻": "quintet"}, "in_ωB97M-V_eV": {"adiabatic ionisation energy": 6.67, "adiabatic electron affinity, to MoCl(NCMe)⁻ (rearranged)": 2.54}, "notes": ["MoCl(NCMe)⁻ has 1 stretched or broken Mo–N bond (3.32 Å), 1 stretched or broken C–C bond (3.10 Å) and 2 new Mo–C contacts at a bonding distance (2.14, 2.16 Å).", "In ωB97M-V a quintet form of MoCl(NCMe)⁻ with no acetonitrile split lies 1.04 eV higher at 0 K, and gives an affinity of 1.50 eV."]}, {"species": "MeCN", "name": "acetonitrile", "spins": {"MeCN": "singlet", "MeCN⁺": "doublet"}, "in_ωB97M-V_eV": {"adiabatic ionisation energy": 11.86}, "notes": ["No form of MeCN⁻ was found that holds its electron and lies less than 1 eV above MeCN, in ωB97X-D3(BJ) and without zero-point energy."]}], "thresholds": [{"bond dissociation energy at 0 K": "MoCl(NCMe)2 → MoCl(NCMe) + MeCN", "eV": {"ωB97M-V": 1.74, "PBE0-D3(BJ)": 1.98, "r²SCAN-D4": 2.13, "B2GP-PLYP-D3(BJ)": 2.17, "CCSD(T)": 1.96}, "agreement": "They agree on its sign, and span 0.43 eV (25% of ωB97M-V's).", "of_which_eV": {"zero-point": -0.07, "spin–orbit": 0.0}}, {"dissociative ionisation": "e⁻ + MoCl(NCMe)2 → MoCl(NCMe)⁺ + MeCN + 2 e⁻", "eV": {"ωB97M-V": 8.41, "PBE0-D3(BJ)": 8.79, "r²SCAN-D4": 9.01, "B2GP-PLYP-D3(BJ)": 8.92, "CCSD(T)": 8.82}, "agreement": "They agree on its sign, and span 0.60 eV (7% of ωB97M-V's).", "of_which_eV": {"zero-point": -0.06, "spin–orbit": 0.0}, "dissociation_energy_of_MoCl(NCMe)2⁺_into_these_in_ωB97M-V_eV": 2.0}, {"dissociative ionisation": "e⁻ + MoCl(NCMe)2 → MoCl(NCMe) + MeCN⁺ + 2 e⁻", "eV": {"ωB97M-V": 13.6, "PBE0-D3(BJ)": 13.76, "r²SCAN-D4": 13.81, "B2GP-PLYP-D3(BJ)": 14.24, "CCSD(T)": 14.1}, "agreement": "They agree on its sign, and span 0.64 eV (5% of ωB97M-V's).", "of_which_eV": {"zero-point": -0.21, "spin–orbit": 0.0}, "dissociation_energy_of_MoCl(NCMe)2⁺_into_these_in_ωB97M-V_eV": 7.19}, {"dissociative attachment": "e⁻ + MoCl(NCMe)2 → MoCl(NCMe)⁻ (rearranged) + MeCN", "eV": {"ωB97M-V": -0.8, "PBE0-D3(BJ)": -0.3, "r²SCAN-D4": -0.2, "B2GP-PLYP-D3(BJ)": -0.3, "CCSD(T)": -0.58}, "agreement": "They agree on its sign, and span 0.60 eV (75% of ωB97M-V's).", "of_which_eV": {"zero-point": -0.21, "spin–orbit": 0.0}, "dissociation_energy_of_MoCl(NCMe)2⁻_into_these_in_ωB97M-V_eV": 1.25}, {"ion pair": "e⁻ + MoCl(NCMe)2 → MoCl(NCMe)⁻ (rearranged) + MeCN⁺ + e⁻", "eV": {"ωB97M-V": 11.06, "PBE0-D3(BJ)": 11.49, "r²SCAN-D4": 11.48, "B2GP-PLYP-D3(BJ)": 11.76, "CCSD(T)": 11.56}, "agreement": "They agree on its sign, and span 0.70 eV (6% of ωB97M-V's).", "of_which_eV": {"zero-point": -0.35, "spin–orbit": 0.0}}]}], "notes": ["In ωB97M-V the lowest dissociative ionisation here is e⁻ + MoCl(NCMe)2 → MoCl(NCMe)⁺ + MeCN + 2 e⁻, at 8.41 eV. It's the lowest in the other methods too.", "In ωB97M-V the lowest dissociative attachment here is e⁻ + MoCl(NCMe)2 → MoCl(NCMe)⁻ (rearranged) + MeCN, at -0.80 eV. It's the lowest in the other methods too.", "Of the thresholds given, the lowest whose ion keeps its own bonds is e⁻ + MoCl(NCMe)2 → Mo(NCMe)2 + Cl⁻, at 1.03 eV."]}, "structures": [{"species": "MoCl(NCMe)2", "spin": "doublet", "⟨S²⟩_in_ωB97M-V": 0.76, "spins_relaxed": ["doublet", "quartet", "sextet"], "starts_relaxed": {"by the learned potential": 102, "by DFT": 9}, "in_ωB97X-D3(BJ)": {"parts": [{"part": "Mo", "count": 1, "Hirshfeld_charge_e": 0.62, "Hirshfeld_spin": 0.89}, {"part": "Cl", "count": 1, "distances_Å": {"Mo–Cl": 2.272}, "Hirshfeld_charge_e": -0.24, "Hirshfeld_spin": 0.05}, {"part": "NCMe", "count": 2, "distances_Å": {"Mo–N": 1.974}, "Hirshfeld_charge_e": -0.19, "Hirshfeld_spin": 0.03}], "angles_degrees": {"Cl–Mo–N": [121], "N–Mo–N": [115]}, "zero_point_energy_eV": 2.619, "atoms_Å": "Mo 0.000 0.000 0.000; Cl -0.778 -2.117 0.273; C 2.269 0.396 -2.460; C 1.605 0.289 -1.136; N 1.933 0.392 0.070; H 1.732 1.122 -3.087; H 3.322 0.698 -2.356; H 2.213 -0.578 -2.969; C -1.718 1.892 -2.197; C -1.137 1.321 -0.955; N -1.177 1.560 0.275; H -2.394 1.150 -2.650; H -2.275 2.818 -1.989; H -0.919 2.091 -2.925"}}, {"species": "MoCl(NCMe)2⁺", "spin": "quintet", "⟨S²⟩_in_ωB97M-V": 6.01, "spins_relaxed": ["singlet", "triplet", "quintet"], "electronic_energies_of_other_low_spins_over_this_one_eV": {"triplet": {"ωB97M-V": 0.53, "PBE0-D3(BJ)": 0.39, "r²SCAN-D4": 0.24, "B2GP-PLYP-D3(BJ)": 0.31}}, "starts_relaxed": {"by the learned potential": 68, "by DFT": 5}, "in_ωB97X-D3(BJ)": {"parts": [{"part": "Mo", "count": 1, "Hirshfeld_charge_e": 0.63, "Hirshfeld_spin": 3.5}, {"part": "Cl", "count": 1, "distances_Å": {"Mo–Cl": 2.272}, "Hirshfeld_charge_e": -0.23, "Hirshfeld_spin": 0.16}, {"part": "NCMe", "count": 1, "distances_Å": {"Mo–N": 2.087}, "Hirshfeld_charge_e": 0.32, "Hirshfeld_spin": 0.17}, {"part": "NCMe", "count": 1, "distances_Å": {"Mo–N": 2.159}, "Hirshfeld_charge_e": 0.28, "Hirshfeld_spin": 0.17}], "angles_degrees": {"Cl–Mo–N": [110, 158], "N–Mo–N": [92]}, "zero_point_energy_eV": 2.596, "atoms_Å": "Mo 0.000 0.000 0.000; Cl -0.754 -2.040 0.656; C 4.591 -0.558 -0.702; C 3.174 -0.285 -0.511; N 2.055 -0.083 -0.356; H 4.998 0.122 -1.464; H 5.120 -0.409 0.251; H 4.715 -1.601 -1.032; C -0.443 4.614 -1.078; C -0.246 3.206 -0.761; N -0.097 2.095 -0.510; H -0.387 4.755 -2.167; H -1.431 4.933 -0.716; H 0.339 5.213 -0.587"}}, {"species": "MoCl(NCMe)2⁻", "spin": "singlet", "spins_relaxed": ["singlet", "triplet", "quintet"], "electronic_energies_of_other_low_spins_over_this_one_eV": {"triplet": {"ωB97M-V": 0.18, "PBE0-D3(BJ)": 0.17, "r²SCAN-D4": 0.17, "B2GP-PLYP-D3(BJ)": 0.33}}, "starts_relaxed": {"by the learned potential": 72, "by DFT": 11}, "in_ωB97X-D3(BJ)": {"parts": [{"part": "Mo", "count": 1, "Hirshfeld_charge_e": 0.54}, {"part": "Cl", "count": 1, "distances_Å": {"Mo–Cl": 2.35}, "Hirshfeld_charge_e": -0.35}, {"part": "NCMe", "count": 1, "distances_Å": {"Mo–N": 3.248}, "Hirshfeld_charge_e": -0.82}, {"part": "NCMe", "count": 1, "distances_Å": {"Mo–N": 1.92}, "Hirshfeld_charge_e": -0.38}], "angles_degrees": {"Cl–Mo–N": [97, 124], "N–Mo–N": [119]}, "zero_point_energy_eV": 2.503, "atoms_Å": "Mo 0.000 0.000 0.000; Cl -1.688 0.488 -1.561; C 0.035 -2.034 0.607; C -1.131 0.455 1.689; N -1.736 0.706 2.652; H 0.889 -2.125 1.304; H -0.868 -2.343 1.162; H 0.205 -2.736 -0.234; C 1.738 1.933 2.091; C 1.298 1.076 0.960; N 1.801 0.652 -0.134; H 0.990 1.911 2.896; H 2.712 1.586 2.475; H 1.862 2.973 1.746"}}], "notes_on_the_results": {"doubts": ["ωB97M-V is 0.50 eV from CCSD(T) for e⁻ + MoCl(NCMe)2 → MoCl(NCMe) + MeCN⁺ + 2 e⁻ (and over 0.35 eV for 2 more thresholds), so the main value is unsure.", "CCSD(T) is unsure, since its triples move it by 1.01 eV for e⁻ + MoCl(NCMe)2 → Mo(NCMe)2⁺ (rearranged) + Cl + 2 e⁻ (and over 0.6 eV for the adiabatic ionisation energy and 6 more thresholds).", "The methods disagree on the spin of Mo(NCMe)2⁻: the doublet is lower in B2GP-PLYP-D3(BJ), by up to 0.04 eV. The relaxed Mo(NCMe)2⁻ is taken as the quartet in every method.", "The quartet of MoCl(NCMe) lies too close to its sextet to be sure of its spin."]}, "run_times": ["search over shapes, conformers and spins, with the learned potential OrbMol-v2, 3 runs (8 to 14 atoms): 27 to 108 s each on 4 vCPUs (AMD EPYC, Intel Xeon).", "ωB97X-D3(BJ) relaxations of a neutral species, with its vibrations, and its single points in four functionals and with spin–orbit coupling, and its ions at that structure, its Hartree–Fock orbitals and its dipole in small fields, in PySCF, 2 runs (13 to 14 atoms): 3,704 to 4,871 s each on 8 vCPUs (AMD EPYC, Intel Xeon).", "CCSD(T) in a quadruple-zeta basis, in PySCF, 8 runs (14 atoms): 460 to 9,600 s each on 32 vCPUs (AMD EPYC, Intel Xeon).", "search over the ions' shapes, conformers and spins, with the learned potential OrbMol-v2, 4 runs (6 to 14 atoms): 21 to 194 s each on 4 vCPUs (AMD EPYC, Intel Xeon).", "ωB97X-D3(BJ) relaxations of a cation, with its vibrations, and its single points in four functionals and with spin–orbit coupling, in PySCF, 2 runs (13 to 14 atoms): 1,031 to 2,425 s each on 8 vCPUs (AMD EPYC, Intel Xeon).", "ωB97X-D3(BJ) relaxations of an anion, with its vibrations, and its single points in four functionals and with spin–orbit coupling, in PySCF, 3 runs (13 to 14 atoms): 787 to 3,930 s each on 8 vCPUs (AMD EPYC, Intel Xeon).", "CCSD(T) in a quadruple-zeta basis, in PySCF, 16 runs (8 to 13 atoms): 674 to 9,792 s each on 16 vCPUs (AMD EPYC, Intel Xeon).", "ωB97X-D3(BJ) relaxations of an anion, with its vibrations, and its single points in four functionals and with spin–orbit coupling, in PySCF, 6 runs (1 to 13 atoms): 13 to 1,842 s each on 4 vCPUs (AMD EPYC).", "ωB97X-D3(BJ) relaxations of a neutral species, with its vibrations, and its single points in four functionals and with spin–orbit coupling, and its ions at that structure, its Hartree–Fock orbitals and its dipole in small fields, in PySCF, 3 runs (1 to 8 atoms): 20 to 2,213 s each on 4 vCPUs (AMD EPYC).", "CCSD(T) in a quadruple-zeta basis, in PySCF, 5 runs (1 to 6 atoms): 6 to 49 s each on 4 vCPUs (AMD EPYC, Intel Xeon).", "ωB97X-D3(BJ) relaxations of a cation, with its vibrations, and its single points in four functionals and with spin–orbit coupling, in PySCF, 3 runs (1 to 8 atoms): 14 to 1,138 s each on 4 vCPUs (AMD EPYC).", "ωB97X-D3(BJ) relaxations of an anion, in PySCF (6 atoms): 135 s on 4 vCPUs (AMD EPYC)."]}